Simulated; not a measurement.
{"formula": "CaLaAsTe", "space_group": "R3m", "property": "refractive index and optical absorption", "method": {"name": "r²SCAN+rVV10 by independent particles, moved to HSE06's gap, without excitons, local fields, phonons or spin–orbit coupling", "program": "dft", "known_error": "In our tests on 54 crystals with direct gaps over 1.2 eV, it missed the refractive index measured below the gap by 3% on average, while Abbe numbers were about a quarter too high, and absorption near the edge was often only half the measured."}, "notes": ["r²SCAN+rVV10 misplaces the f levels of La, so the transitions from or to them are unreliable.", "The onsets share the error of HSE06's gap. In our tests on 150 semiconductors to which it gave 1 to 4 eV, HSE06 missed the measured gap by 0.3 eV on average, and was up to about 1 eV too narrow in ionic ones.", "Coordinates of k are in the reciprocal axes of the conventional cell.", "The remaining notes are on the crystal's structure and ground state.", "Without spin–orbit coupling, a narrow gap in r²SCAN+rVV10 of a compound of Sb, Te, Hg or Tl can be too wide as well as too narrow.", "With spin–orbit coupling a gap in r²SCAN+rVV10 is usually too narrow, so it needn't be nearer the real one than the gap without."], "caution": "Some of these results are doubtful; see the notes after them.", "values": {"refractive_index_at_long_wavelengths": 2.91, "electronic_permittivity": 8.45, "refractive_index_at_589_nm": 3.79, "refractive_index_at_589_nm_by_polarisation": {"across c": 3.79, "along c": 3.8}, "birefringence_at_long_wavelengths": 0.074, "birefringence_at_589_nm": 0.016, "abbe_number": null, "onset_of_direct_absorption_at_1_per_μm_eV": 1.94, "onset_above_band_gap_eV": 0.68, "onset_of_direct_absorption_at_10_per_μm_eV": 2.11, "direct_absorption_at_589_nm_per_μm": 10, "efficiency_of_an_ideal_solar_cell_0.5_μm_thick_by_direct_absorption_percent": 13.7}, "structure": {"cell": {"a": 4.428, "c": 21.755}, "sites": [["Ca", "3a", 0, 0, 0], ["La", "3a", 0, 0, 0.4823], ["As", "3a", 0, 0, 0.7434], ["Te", "3a", 0, 0, 0.2449]], "relaxed_in": "r²SCAN+rVV10", "starting_structure": "a calculated one from the Alexandria database"}, "ground_state": {"method": "r²SCAN+rVV10", "program": "dft", "energy_above_hull_meV_per_atom": 53, "magnetic_order": "none"}, "notes_on_the_results": {"notes": ["Every transition is moved up by 0.34 eV, which makes the least direct gap 1.94 eV, as in HSE06. The band gap in HSE06 is 1.26 eV, and without phonons nothing is absorbed between the two.", "The transition across r²SCAN+rVV10's least direct gap, at the zone-boundary point k = (0, 0.5, 1), is allowed: its Kane energy 2|p|²/m is 1.23 eV, as a mean over polarisations (1.9 across c and 0.00 along c). Another strong transition lies only 0.12 eV higher, and isn't counted.", "The polarisations' onsets lie close together: their spread, from where one reaches 1 per μm to where all do, is 0.04 eV.", "Up to 9 eV, the mean ε₂, smoothed, has peaks of 8.9 at 2.9 eV, 9.6 at 4.0 eV and 9.4 at 5.3 eV.", "Light of 589 nm lies above the direct gap, so the index there is the real part of a complex one, which we haven't tested and which can change fast with the wavelength. The mean index rises by 0.0605 from 656 to 486 nm, for an Abbe number of 46.1, which doesn't count, since the crystal absorbs at or near those wavelengths.", "Sunlight (AM1.5G) offers 37.0 mA/cm² above the band gap of 1.26 eV, of which a film 500 nm thick on a mirror, with no reflection at its front, absorbs 15.8 by direct transitions. With only the radiative loss of a perfect absorber with that gap, a film's efficiency would be 13.7%. With so indirect a gap a real film also absorbs with a phonon's help, as silicon does, and could be far more efficient.", "Spin–orbit coupling, which is left out, narrows the least direct gap by 0.09 eV, and may move the onsets by as much."]}, "run_times": {"this_property": ["HSE06 single point (4 atoms, 108 k-points): 13 s on 16 vCPUs (AMD EPYC).", "r²SCAN+rVV10 single point with independent-particle optics, 2 runs (4 atoms, 196 k-points): 17 s (1 k-point for the optics, 26 empty bands) and 4.9 min (40 empty bands) on 4 vCPUs (AMD EPYC).", "Together these used 24 vCPU-minutes."]}}